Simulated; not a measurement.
{"series": "Knocking atoms off bare Ru(10-10), then modified (added O: 8 in the cell, or 8.7 per nm²), along the normal", "what_changes": "the kicked atoms", "about": "These values are gathered from the members' own records, and the series may have further members that aren't given here. A pair of members is compared in the methods that have both. The methods disagree on it if two put it in opposite orders, each by more than any stated margin, and it's otherwise too close to tell if one is within that margin. Signs are counted likewise. A percentage is null where the mean size is within the margin. Agreement between methods doesn't show that they're right.", "quantities": [{"quantity": "the least kick that takes it off, in eV", "methods_and_checks": ["Molecular dynamics in r²SCAN in VASP, on few k-points, with each threshold found to within 3%. Where surfaces are compared, each has one site, chosen for its few bonds to the host, and beside a foreign atom if any is. It needn't be the easiest site. A group's atoms all get the same velocity, and the threshold for a recoil of just one of them could be quite different. A sample was searched again in other functionals. Three thresholds in r²SCAN were checked against electron-beam damage. A threshold's largest part is the energy to free an atom, which was checked by 24 elements' cohesive energies, without zero-point or spin–orbit terms. In r²SCAN those are a mean of 0.36 eV (6%) off, and the differences between elements 0.51 eV (25%), of which 94% have the right sign. The three thresholds meet the marks that were set beforehand, but those differences miss theirs, of 20%, so a comparison between elemental solids is rough."], "members": [{"member": "O from atom 65, with 3 bonds to Ru", "note": "Its own record lists doubts.", "r²SCAN": 5.87}, {"member": "Ru from atom 56, with 10 bonds to O and Ru", "note": "It probably has to squeeze past another atom.", "r²SCAN": 11.0}]}, {"quantity": "the frozen removal energy, in eV", "methods_and_checks": ["In VASP, on few k-points. The energy to take the kicked atoms far away with every atom frozen, theirs and the slab's, as single points on the r²SCAN structure. The slab and the free atoms are each neutral, and each the lowest that a few starting spins led to. The other methods start from r²SCAN's electronic states, and only rVV10 has long-range dispersion. Nothing relaxes, so it's more than a desorption energy. It can't be measured."], "members": [{"member": "O from atom 65, with 3 bonds to Ru", "note": "Its own record lists doubts.", "r²SCAN": 5.38, "r²SCAN+rVV10": 5.51, "PBEsol": 6.15, "RPBE": 5.06}, {"member": "Ru from atom 56, with 10 bonds to O and Ru", "r²SCAN": 8.52, "r²SCAN+rVV10": 8.94, "PBEsol": 10.2, "RPBE": 7.65}], "agreement": {"margin": 0.1, "all methods": {"on_each_member's_sign": {"agree": 2, "disagree": 0}, "on_each_pair's_order": {"agree": 1, "disagree": 0}}, "r²SCAN+rVV10 against r²SCAN": {"on_each_member's_sign": {"agree": 2, "disagree": 0}, "on_each_pair's_order": {"agree": 1, "disagree": 0}, "mean_difference": 0.275, "mean_absolute_difference_as_percent_of_the_mean_size": 4.0, "mean_absolute_difference_in_changes_between_members_as_percent_of_their_mean_size": 9.2}, "PBEsol against r²SCAN": {"on_each_member's_sign": {"agree": 2, "disagree": 0}, "on_each_pair's_order": {"agree": 1, "disagree": 0}, "mean_difference": 1.23, "mean_absolute_difference_as_percent_of_the_mean_size": 17.6, "mean_absolute_difference_in_changes_between_members_as_percent_of_their_mean_size": 29.0}, "RPBE against r²SCAN": {"on_each_member's_sign": {"agree": 2, "disagree": 0}, "on_each_pair's_order": {"agree": 1, "disagree": 0}, "mean_difference": -0.595, "mean_absolute_difference_as_percent_of_the_mean_size": 8.6, "mean_absolute_difference_in_changes_between_members_as_percent_of_their_mean_size": 17.5}}}]}